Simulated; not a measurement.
{"formula": "Fe3NiPd12", "space_group": "P4/mmm", "property": "magnetic ground state among collinear orders", "method": {"name": "r²SCAN", "program": "dft", "known_error": "On metals of V to Ni other than oxides and halides in our tests, it told rightly whether a magnet has a net moment or is an antiferromagnet in 82 of 96, made strong magnets' net moments 14% too large on average, and gave moments to 13 of 22 that have no magnetic order. Its competing phases and elements may have used any of our builds. Put on one zero, their energies agreed within 0.13 meV per atom in nine of ten, but about one magnetic run in fifty ended in another state."}, "notes": ["The moments are spins alone, and a site's is that within a sphere whose radius is about 0.4 of its atom's shortest bond.", "A label such as Fe1 counts that element's sites, in the structure's order.", "Moments that are too large can reverse the polarisation's sign, as they do in iron.", "r²SCAN puts the magnetic metals Cr, Fe and Co too low in energy beside many of their compounds, so one that has been made can seem unstable, most of all where that element is among its competing phases.", "In our tests r²SCAN made most magnetic metals' net moments too large, a few by over half. A weak moment can be several times too large, and even a large one may not be real."], "caution": "Some of these results are doubtful; see the notes after them.", "structure": {"cell": {"a": 3.859, "c": 15.387}, "sites": [["Fe", "1a", 0, 0, 0], ["Fe", "2g", 0, 0, 0.2531], ["Ni", "1b", 0, 0, 0.5], ["Pd", "1c", 0.5, 0.5, 0], ["Pd", "1d", 0.5, 0.5, 0.5], ["Pd", "2h", 0.5, 0.5, 0.2501], ["Pd", "4i", 0, 0.5, 0.1252], ["Pd", "4i", 0, 0.5, 0.3746]], "relaxed_in": "r²SCAN", "starting_structure": "a calculated one from the Alexandria database"}, "values": {"magnetic_order": "ferromagnetic", "kind_of_order_is_decided_in_this_method": true, "net_moment_μB_per_formula_unit": 15.4, "magnetisation_T": 0.78, "site_moments_μB": {"Fe1": 3.56, "Fe2": 3.55, "Ni": 1.17, "Pd1": 0.36, "Pd2": 0.34, "Pd3": 0.36, "Pd4": 0.36, "Pd5": 0.35}, "spin_polarisation_at_fermi_level_percent": -57, "list_of_orders": [{"order": "parallel spins", "energy_meV_per_magnetic_atom": 0}, {"order": "spins opposed in none of the Fe1–Fe1 pairs at 3.86 Å, none of the Fe1–Fe2 pairs at 3.90 Å and all of the Fe2–Fe2 pairs at 7.62 Å", "energy_meV_per_magnetic_atom": 32}, {"order": "spins opposed in none of the Fe1–Fe1 pairs at 3.86 Å, all of the Fe1–Fe2 pairs at 3.90 Å and none of the Fe2–Fe2 pairs at 7.62 Å", "energy_meV_per_magnetic_atom": 55}, {"order": "spins opposed in all of the Fe1–Fe1 pairs at 3.86 Å, none of the Fe1–Fe2 pairs at 3.90 Å and all of the Fe2–Fe2 pairs at 7.62 Å", "energy_meV_per_magnetic_atom": 126}]}, "ground_state": {"method": "r²SCAN", "program": "dft", "energy_above_hull_meV_per_atom": 32}, "notes_on_the_results": {"notes": ["By their coarse meshes of k-points, the list's energies can be several meV off.", "The polarisation is averaged over about 0.1 eV, and is negative since it favours the minority spin.", "This is the lowest state found from 16 collinear starts. The list's distances and energies, per Fe or Ni atom, are from rougher runs with fewer k-points, on the structure relaxed from parallel spins. With the two compared states relaxed and with the full k-points, the best other state lies 31 meV per Fe or Ni atom higher. The list leaves out further states, from +58 up."]}}